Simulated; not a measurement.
{"formula": "MoFe2P12", "space_group": "Pbcn", "property": "point defect", "of": {"defect": "O on P's site", "site": ["P", "8d", 0.0872, 0.4381, 0.3559]}, "method": {"name": "HSE06 supercell at one k-point, with the atoms held where r²SCAN left them after a search in PBEsol, and corrected for its size", "program": "VASP 6.6.1, with our DFT code for the band gap and the permittivities, and pydefect 0.10.1 for the correction"}, "notes": ["Only the nearest neighbours are listed, so longer bonds may be left out.", "HSE06 may make the gap of a non-magnetic compound of Fe far too wide, as it does pyrite's by over 1 eV, so levels may lie nearer one edge or both than is given.", "The remaining notes are on the crystal's structure and ground state.", "r²SCAN puts the magnetic metals Cr, Fe and Co too low in energy beside many of their compounds, so one that has been made can seem unstable, most of all where that element is among its competing phases."], "caution": "The crystal's structure or ground state is in some doubt; see the notes after the results.", "values": {"host_band_gap_eV": 0.64, "stable_charges": [1, 0], "transition_levels": [{"charges": "+1/0", "above_valence_band_eV": 0.5, "below_conduction_band_eV": 0.14}]}, "structure": {"cell": {"a": 13.734, "b": 5.676, "c": 11.102}, "sites": [["Mo", "4c", 0, 0.1001, 0.25], ["Fe", "8d", 0.1505, 0.3961, 0.5417], ["P", "8d", 0.0081, 0.2461, 0.6012], ["P", "8d", 0.0872, 0.4381, 0.3559], ["P", "8d", 0.0917, 0.235, 0.0609], ["P", "8d", 0.1686, 0.016, 0.8044], ["P", "8d", 0.1893, 0.3807, 0.7295], ["P", "8d", 0.2025, 0.0315, 0.5002]], "relaxed_in": "r²SCAN", "starting_structure": "a measured one from the Crystallography Open Database"}, "ground_state": {"method": "r²SCAN", "program": "our DFT code", "energy_above_hull_meV_per_atom": 3, "magnetic_order": "none"}, "notes_on_the_results": {"notes": ["Charges from +1 to −1 were calculated, in a supercell of 120 atoms whose images lie 11.4 Å apart. There, at one mean-value k-point, away from Γ, VASP relaxed twelve defect structures with PBEsol, and then, with r²SCAN, the best at each charge that the defect held. A relaxation stops, often at its first step in the second functional, once it is predicted to gain under 4 meV more in the first or 8 meV in the second, and that gain is counted. One that runs out of steps may have up to 50 meV left. The size correction (after Kumagai and Oba) uses a static permittivity of 23 to 24 by axis, from our DFT code's perturbation theory with r²SCAN. That functional gives this crystal a direct gap of only 0.53 eV, so the permittivity is a rough one, from a coarse k-mesh that avoids the points of high symmetry. Of three sites it is on the one that is lowest at a charge of +1, by 0.31 and 0.69 eV in PBEsol. Its other charges were started only there, and on another site its levels may differ. Of the six sites that P has, only three were calculated.", "VASP then ran HSE06 on three of the defect's structures and on the perfect cell, with the atoms held. Those are the states that were stable in r²SCAN or might become so, and the hybrid hasn't tested any other charge. The valence-band top is the perfect cell's highest level, moved by r²SCAN's step from its k-point to the true top, and the gap of 0.6 eV is HSE06's by our DFT code.", "As the Fermi level rises through the gap, the defect's charge goes from +1 to 0. (+1/0) lies 0.50 eV above the valence-band top and 0.14 eV below the conduction-band bottom. No negative state was found to be stable in the gap (though the crossing (0/−1) lies only 0.10 eV inside the conduction band).", "Counting from the valence-band top, the study from r²SCAN's energies, in the same gap, has (+1/0) at 0.56 eV.", "At a charge of +1, it has 1 P at 1.61 Å and 1 Mo at 2.55 Å, where P had 2 P at 2.23 to 2.27 Å, 1 Fe at 2.25 Å and 1 Mo at 2.55 Å (of which 1 Fe is now 2.47 Å away and 1 P is now 2.86 Å away), and lies 0.5 Å off the site. At a charge of 0, with one unpaired electron and 43% of the atoms' spin on one Fe, one P and one Mo, it has 1 P at 1.61 Å and 1 Mo at 2.56 Å, where P had 2 P at 2.23 to 2.27 Å, 1 Fe at 2.25 Å and 1 Mo at 2.55 Å (of which 1 Fe is now 2.48 Å away and 1 P is now 2.86 Å away), and lies 0.5 Å off the site.", "The remaining notes are on the crystal's structure and ground state.", "In r²SCAN, a gap as narrow as this crystal's is often half the real one, or less."], "on_the_method": {"known_error": "Twenty donors' levels were 0.13 eV from measured ones on average, but the eight deeper than 0.1 eV were 0.3 off and the worst 1.2."}}, "run_times": {"this_property": ["Our DFT code, r²SCAN single point (60 atoms, 12 k-points): 29 s on 4 vCPUs (AMD EPYC).", "Our DFT code, HSE06 single point with band energies (60 atoms, 8 k-points, bands at 2 k-points): 6.2 min on 32 vCPUs (AMD EPYC).", "Our DFT code, r²SCAN single point with band energies (60 atoms, 45 k-points, bands at 4 k-points): 18 s on 16 vCPUs (AMD EPYC).", "Our DFT code, r²SCAN DFPT permittivity and Born charges with their ground state (60 atoms, 12 k-points): 30 min on 16 vCPUs (AMD EPYC).", "Our DFT code, r²SCAN DFPT Γ-point phonons with their ground state (60 atoms, 12 k-points): 11 h on 16 vCPUs (AMD EPYC).", "pydefect, finite-size charge corrections, 14 runs: 2 to 4 s each on 4 vCPUs (AMD EPYC), summing to 44 s.", "Its runs, timed or not, include those on the perfect crystal, and the semilocal search for the defect's structures."]}}